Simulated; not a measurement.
{"formula": "BeGeP2", "space_group": "I-42d", "property": "refractive index and optical absorption", "method": {"name": "r²SCAN by independent particles, moved to HSE06's gap, without excitons, local fields, phonons or spin–orbit coupling", "program": "dft", "known_error": "In our tests on 54 crystals with direct gaps over 1.2 eV, it missed the refractive index measured below the gap by 3% on average, while Abbe numbers were about a quarter too high, and absorption near the edge was often only half the measured."}, "notes": ["The onsets share the error of HSE06's gap. In our tests on 150 semiconductors to which it gave 1 to 4 eV, HSE06 missed the measured gap by 0.3 eV on average, and was up to about 1 eV too narrow in ionic ones.", "The remaining notes are on the crystal's structure and ground state.", "The gap in r²SCAN is typically 20 to 30% too narrow, by our tests."], "caution": "Some of these results are doubtful; see the notes after them.", "values": {"refractive_index_at_long_wavelengths": 3.04, "electronic_permittivity": 9.25, "refractive_index_at_589_nm": 3.32, "refractive_index_at_589_nm_by_polarisation": {"across c": 3.34, "along c": 3.29}, "birefringence_at_long_wavelengths": 0.032, "birefringence_at_589_nm": 0.044, "abbe_number": null, "onset_of_direct_absorption_at_1_per_μm_eV": 2.87, "onset_above_band_gap_eV": 1.26, "onset_of_direct_absorption_at_10_per_μm_eV": 3.25, "direct_absorption_at_589_nm_per_μm": 0, "efficiency_of_an_ideal_solar_cell_0.5_μm_thick_by_direct_absorption_percent": 3.6}, "structure": {"cell": {"a": 5.185, "c": 10.398}, "sites": [["Be", "4a", 0, 0, 0], ["Ge", "4b", 0, 0, 0.5], ["P", "8d", 0.2245, 0.25, 0.125]], "relaxed_in": "r²SCAN", "starting_structure": "a calculated one from the Materials Project"}, "ground_state": {"method": "r²SCAN", "program": "dft", "energy_above_hull_meV_per_atom": 0, "magnetic_order": "none"}, "notes_on_the_results": {"notes": ["Every transition is moved up by 0.38 eV, which makes the least direct gap 1.92 eV, as in HSE06. The band gap in HSE06 is 1.61 eV, and without phonons nothing is absorbed between the two.", "The transition across r²SCAN's least direct gap, at Γ, is forbidden or nearly so: its Kane energy 2|p|²/m is under 0.01 eV. The first transition at that point whose mean Kane energy is 1 eV or more lies 1.51 eV higher.", "Direct absorption that is under 1 per μm, but can still matter in a thick piece, begins at the least direct gap of 1.92 eV.", "The polarisations' onsets lie close together: their spread, from where one reaches 1 per μm to where all do, is 0.01 eV.", "Up to 9 eV, the mean ε₂, smoothed, has a peak of 21 at 5.0 eV.", "The mean index rises by 0.2665 from 656 to 486 nm, for an Abbe number of 8.7, which doesn't count, since the crystal absorbs at or near those wavelengths.", "Sunlight (AM1.5G) offers 25.0 mA/cm² above the band gap of 1.61 eV, of which a film 500 nm thick on a mirror, with no reflection at its front, absorbs 3.1. With only the radiative loss of a perfect absorber with that gap, a film's efficiency would be 3.6%. That counts only direct absorption. With so indirect a gap a real film also absorbs with a phonon's help, as silicon does, and could be far more efficient."]}, "run_times": {"this_property": ["HSE06 single point with band energies (8 atoms, 147 k-points, bands at 1 k-point): 21 s on 16 vCPUs (AMD EPYC).", "r²SCAN single point with independent-particle optics, 2 runs (8 atoms, 147 k-points): 3 s (1 k-point for the optics, 13 empty bands) and 64 s (29 empty bands) on 4 vCPUs.", "Together these used 10 vCPU-minutes."]}}